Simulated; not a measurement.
{"formula": "Ni2GaAl3", "space_group": "P-4m2", "property": "orbital make-up of the electronic states", "method": {"name": "r²SCAN, with Löwdin's projections of the states", "program": "our DFT code", "known_error": "In our tests on 61 crystals, our DFT code and VASP agreed within 0.05 eV on a centre and 1 point on a share nine times in ten, but another choice of orbitals often changes a share by 10 to 60% of itself, and typically moves a centre by 0.1 eV, or by 0.3 for an early metal's d and 0.7 for a metal's p."}, "notes": ["Our DFT code projects the states on free atoms' orbitals, made orthogonal by Löwdin's method, and our own script averages over energy, so counts and shares are approximate.", "A shell's centre is the mean energy of the middle 80% of its filled states, over all its element's atoms, and its marks are the means around their 10% and 90% points. Its count includes its share of the bonds, so a formally empty shell has one too.", "Energies are from the Fermi level, and states are counted down to −12 eV, or −17 for Ga 4s, Ga 4p and Al 3p. A shell may have gaps between its marks, so its centre is a mean and needn't be a level. Weight in a distant band can pull a mark far out, and the centre too.", "Densities of states are of both spins, and are converged to about 5%, except beside narrow peaks and in dips. Those at the Fermi level are averaged over about 0.1 eV, so beside a steep edge they take in its tail.", "The rest of the states lies in shells that aren't named, such as most elements' outer s, or in no orbital, as between the atoms. Most metals' empty p shells aren't projected on, so their neighbours' counts and shares take in part of that weight."], "structure": {"cell": {"a": 3.98, "c": 5.633}, "sites": [["Ni", "2g", 0, 0.5, 0.2509], ["Ga", "1a", 0, 0, 0], ["Al", "1b", 0.5, 0.5, 0], ["Al", "1c", 0.5, 0.5, 0.5], ["Al", "1d", 0, 0, 0.5]], "relaxed_in": "r²SCAN", "starting_structure": "a calculated one from the Open Quantum Materials Database"}, "values": {"filled_shells": {"Ni 3d": {"electrons_per_atom": 8.9, "centre_eV": -2.27, "lower_mark_eV": -3.5, "upper_mark_eV": -1.3}, "Ga 4s": {"electrons_per_atom": 1.1, "centre_eV": -6.69, "lower_mark_eV": -9.5, "upper_mark_eV": -2.7}, "Ga 4p": {"electrons_per_atom": 2.2, "centre_eV": -3.48, "lower_mark_eV": -7.4, "upper_mark_eV": -0.6}, "Al 3p": {"electrons_per_atom": 2.1, "centre_eV": -3.6, "lower_mark_eV": -7.9, "upper_mark_eV": -0.6}}, "states_at_the_fermi_level_per_eV_per_atom": 0.41, "mean_states_per_eV_per_atom_in_ranges_from_the_fermi_level": {"−1.5 to 0 eV": 0.52, "−0.3 to 0 eV": 0.44, "0 to 0.3 eV": 0.39, "0 to 1.5 eV": 0.31}, "shares_at_the_fermi_level_percent": {"Al 3p": 41, "Ni 3d": 29, "Ga 4p": 16, "Ga 4s": 2, "the rest": 12}, "states_at_the_fermi_level_per_eV_per_atom_of_its_element": {"Ni 3d": 0.36, "Ga 4s": 0.043, "Ga 4p": 0.38, "Al 3p": 0.34}}, "ground_state": {"method": "r²SCAN", "program": "our DFT code", "energy_above_hull_meV_per_atom": 110, "magnetic_order": "none"}, "notes_on_the_results": {"notes": ["Within 1.5 eV of the Fermi level the density of states, per eV and atom and averaged over about 0.1 eV, is highest (0.61) at −1.45 eV. Within 1.5 eV of the Fermi level it is lowest (0.21) at the upper end of that range."]}, "run_times": {"this_property": ["Our DFT code, r²SCAN single point with density of states (6 atoms, 567 k-points, 3,468-point k-mesh for the density of states): 62 s on 4 vCPUs (Intel Xeon)."]}}